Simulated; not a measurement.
{"formula": "CaTe", "space_group": "Fm-3m", "property": "relaxed structure and ground state", "method": {"name": "r²SCAN", "program": "ABINIT 10.8.3", "in_general": "The crystal is relaxed with density functional theory in ABINIT, a plane-wave PAW code, using r²SCAN, a meta-GGA functional, with spin. DFT starts from a learned potential's guess (PET-MAD or PET-OMat) where that lies near the starting structure, and from the starting structure too where the guess goes far. A few collinear magnetic orders are tried wherever a moment survives, and the relaxation keeps the starting symmetry unless such an order lowers it. All this is at 0 K, for perfectly ordered crystals, without zero-point energy, spin–orbit coupling, a Hubbard U or long-range dispersion forces. ABINIT's PAW files are the JTH set, which was made with PBE.", "caveats": ["Spin–orbit coupling, which is left out, may narrow this gap. In our tests on 257 tellurides, pooled over methods from PBE and r²SCAN to hybrids and G₀W₀, it took 0.2 eV off the gap in the median, and up to 0.6."]}, "structure": {"cell": {"a": 6.387}, "sites": [["Ca", "4a", 0, 0, 0], ["Te", "4b", 0.5, 0.5, 0.5]], "relaxed_in": "r²SCAN", "starting_structure": "a measured one from the Crystallography Open Database", "before_relaxation": {"space_group": "Fm-3m", "cell": {"a": 6.345}, "sites": [["Ca", "4a", 0, 0, 0], ["Te", "4b", 0.5, 0.5, 0.5]]}}, "values": {"volume_Å3_per_atom": 32.58, "density_g_per_cm3": 4.27, "formation_energy_eV_per_atom": -1.924, "band_gap_eV": 1.93, "least_direct_gap_eV": 3.03, "magnetic_order": "none"}, "measured": ["Measured at an unlisted temperature: a = 6.345 Å (Wyckoff, Crystal Structures, volume 1, 1963; COD 9008608). The relaxed volume is 2.0% larger."], "notes_on_the_results": {"notes": ["Relaxed CaTe: space group Fm-3m, 2 atoms in the primitive cell, 32.58 Å³ per atom, 4.27 g/cm³", "Neighbours: Ca has 6 Te at 3.19 Å [CaTe₆ octahedron]. Te has 6 Ca at 3.19 Å.", "Formation energy: −1.924 eV per atom, from fcc Ca (space group Fm-3m) and trigonal Te (space group P3_121).", "Magnetism: no moments survive from a start with parallel spins.", "Band gap (r²SCAN): 1.93 eV, indirect, from Γ to X. The least direct gap is 3.03 eV, at X. Spin–orbit coupling, which is left out, may narrow this gap. In our tests on 257 tellurides, pooled over methods from PBE and r²SCAN to hybrids and G₀W₀, it took 0.2 eV off the gap in the median, and up to 0.6."]}, "run_times": {"this_calculation": ["ABINIT, r²SCAN single point, 2 runs (2 atoms): 32 s (7×7×7 k-mesh) and 33 s (4×4×4 k-mesh, spin-polarised, light settings) on 16 vCPUs (AMD EPYC).", "The learned potential PET-OMat, finite-difference Hessian to precondition DFT's relaxation (2 atoms): 10 s on 4 vCPUs (Intel Xeon).", "ABINIT, r²SCAN relaxation (2 atoms, 4×4×4 k-mesh, 3 steps): 77 s on 16 vCPUs (AMD EPYC).", "ABINIT, r²SCAN single point with band energies (2 atoms, 5×5×5 k-mesh, bands at 77 k-points): 51 s on 16 vCPUs (AMD EPYC).", "Together these used 52 vCPU-minutes."]}}